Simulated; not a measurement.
{"formula": "BeZnSi2As4", "space_group": "I-4", "property": "point defect", "of": {"defect": "C on As's site"}, "method": {"name": "DD-RSH-CAM supercell at one k-point, with the atoms held where r²SCAN left them after a search in PBEsol, and corrected for its size", "program": "VASP 6.6.1, with our DFT code for the band gap and the permittivities, and pydefect 0.10.1 for the correction", "known_error": "Four deep acceptors' levels were 0.4 to 1.2 eV deeper than measured."}, "notes": ["Charges from +1 to −1 were calculated, in a supercell of 48 atoms whose images lie 10.2 Å apart. There, at one mean-value k-point, away from Γ, VASP relaxed nine defect structures with PBEsol, and then, with r²SCAN, the best at each charge that the defect held. A relaxation stops, often at its first step in the second functional, once it is predicted to gain under 4 meV more in the first or 8 meV in the second, and that gain is counted. One that runs out of steps may have up to 50 meV left. The size correction (after Kumagai and Oba) uses a static permittivity of 11.5 to 11.7 by axis.", "Only the nearest neighbours are listed, so longer bonds may be left out.", "A shallow level's depth isn't the hybrid's own, since the model takes its mass and permittivity from the study in r²SCAN.", "The remaining notes are on the crystal's structure and ground state.", "The gap in r²SCAN is typically 20 to 30% too narrow, by our tests."], "caution": "Some of these results are doubtful; see the notes after them.", "values": {"host_band_gap_eV": 1.76, "stable_charges": [0, -1], "transition_levels": [{"charges": "0/-1", "above_valence_band_eV": 0.05, "below_conduction_band_eV": 1.71, "kind": "shallow acceptor"}]}, "structure": {"cell": {"a": 5.464, "c": 10.814}, "sites": [["Be", "2a", 0, 0, 0], ["Zn", "2c", 0, 0.5, 0.25], ["Si", "2b", 0, 0, 0.5], ["Si", "2d", 0, 0.5, 0.75], ["As", "8g", 0.2374, 0.248, 0.8802]], "relaxed_in": "r²SCAN", "starting_structure": "a calculated one from the Open Quantum Materials Database"}, "ground_state": {"method": "r²SCAN", "program": "our DFT code", "energy_above_hull_meV_per_atom": 10, "magnetic_order": "none"}, "notes_on_the_results": {"notes": ["VASP then ran DD-RSH-CAM on two of the defect's structures and on the perfect cell, with the atoms held. Those are the states that were stable in r²SCAN or might become so, and the hybrid hasn't tested any other charge. The valence-band top is the perfect cell's highest level, moved by r²SCAN's step from its k-point to the true top, and the gap of 1.8 eV is DD-RSH-CAM's by our DFT code. DD-RSH-CAM's share of exact exchange falls from 100% at short range to 10% at long range, which is the inverse of the crystal's electronic permittivity, and is half way between at 0.4 Å.", "As the Fermi level rises through the gap, the defect's charge goes from 0 to −1. (0/−1) is shallow: no deeper state of its hole was found, and a hydrogen-like model with a calculated band mass of 0.5 free-electron masses binds it by roughly 0.051 eV. No positive state was found to be stable in the gap.", "Counting from the valence-band top, the study from r²SCAN's energies, in HSE06's gap of 1.8 eV, has (0/−1) shallow, about 0.051 eV from the valence-band top by a hydrogen-like model.", "At a charge of −1, it has 1 Be at 1.86 Å, 2 Si at 1.88 Å and 1 Zn at 2.09 Å, where As had 1 Be at 2.28 Å, 2 Si at 2.37 Å and 1 Zn at 2.42 Å.", "In DD-RSH-CAM some of the charge is in a band at a charge of 0, so that state is left out.", "These further numbers aren't settled. A state at a charge of 0 isn't counted, since some of the charge is in a band. If it is counted, then by DD-RSH-CAM's own states, at 0 and −1, (0/−1) lies 0.23 eV above the valence-band top. The energy of so spread a hole depends on the cell. At its one k-point, the perfect crystal's highest filled level lies 0.17 eV below the valence-band top, and the hole gains up to 0.18 eV by exchange with itself."]}, "run_times": {"this_property": ["Our DFT code, r²SCAN DFPT permittivity and Born charges with their ground state (8 atoms, 128 k-points, 432-point k-mesh for the density and further k-points of its own for the field's response): 45 s on 16 vCPUs (AMD EPYC).", "Our DFT code, RPA@r²SCAN dielectric matrix at one q-point with its ground state (8 atoms, 4 k-points, 673 empty bands, 150 eV screening cutoff): 11 s on 16 vCPUs (AMD EPYC).", "Our DFT code, DD-RSH-CAM single point (8 atoms, 5×5×5 k-mesh): 71 s on 16 vCPUs (AMD EPYC).", "Our DFT code, DD-RSH-CAM's screened stand-in single point with band energies (8 atoms, 5×5×5 k-mesh, bands at 4 k-points): 2.1 min on 16 vCPUs (AMD EPYC).", "Our DFT code, r²SCAN single point (8 atoms, 75 k-points): 8 s on 4 vCPUs (AMD EPYC).", "Our DFT code, HSE06 single point with band energies (8 atoms, 5×5×5 k-mesh, bands at 4 k-points): 80 s on 16 vCPUs (AMD EPYC).", "Our DFT code, r²SCAN single point with band energies (8 atoms, 128 k-points, bands at 4 k-points): 11 s on 4 vCPUs (AMD EPYC).", "Our DFT code, r²SCAN DFPT Γ-point phonons, permittivity and Born charges with their ground state (8 atoms, 128 k-points, 432-point k-mesh for the density and further k-points of its own for the field's response): 55 s on 16 vCPUs (AMD EPYC).", "pydefect, finite-size charge corrections, 9 runs: 2 to 3 s each on 4 vCPUs (AMD EPYC), summing to 26 s.", "Its runs, timed or not, include those on the perfect crystal, and the semilocal search for the defect's structures."]}}